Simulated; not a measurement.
{"formula": "YMo2Al4", "space_group": "I4/mmm", "property": "Bader charges", "method": {"name": "r²SCAN, with Bader's analysis of the density", "program": "our DFT code", "known_error": "In our tests on over 100 crystals, our DFT code's and VASP's mean charges of an element differed by 0.01 e in the median, and by about 0.3 e at most, in perchlorates, where our DFT code's match a calculation with all the electrons."}, "notes": ["A Bader charge is not an oxidation state: in a salt it's usually smaller, and in an alloy it also counts how the atoms share the space.", "Our own script averages the atoms' charges, and gives any maximum of the density on a bond between two like atoms of a non-metal or metalloid to those atoms.", "Electrons between the atoms, as in an electride, count as an atom's unless the density has a maximum there."], "structure": {"cell": {"a": 6.717, "c": 5.337}, "sites": [["Y", "2a", 0, 0, 0], ["Mo", "4d", 0, 0.5, 0.25], ["Al", "8h", 0.306, 0.306, 0]], "relaxed_in": "r²SCAN", "starting_structure": "a calculated one, made by putting other elements into a structure from the Materials Project or the Crystallography Open Database and relaxing it with the learned potential PET-OMat"}, "values": {"mean_charges_e": {"Y": 1.54, "Mo": -0.89, "Al": 0.06}, "mean_basin_volumes_Å3": {"Y": 15.3, "Mo": 21.8, "Al": 15.4}}, "ground_state": {"method": "r²SCAN", "program": "our DFT code", "energy_above_hull_meV_per_atom": 9, "magnetic_order": "none"}, "run_times": {"this_property": ["Our DFT code, r²SCAN single point with Bader charges (7 atoms, 9×9×9 k-mesh): 14 s on 4 vCPUs (AMD EPYC)."]}}